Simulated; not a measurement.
{"series": "Ions by the loss of NiPr2 from Sn(NiPr2)X3, in the gas", "what_changes": "the ligand X", "about": "These values are gathered from the members' own records, and the series may have further members that aren't given here. A pair of members is compared in the methods that have both. The methods disagree on it if two put it in opposite orders, each by more than any stated margin, and it's otherwise too close to tell if one is within that margin. Signs are counted likewise. A percentage is null where the mean size is within the margin. Agreement between methods doesn't show that they're right.", "quantities": [{"quantity": "the threshold at 0 K of dissociative attachment, with the electron on what is lost, in eV", "methods_and_checks": ["A threshold is the least energy that an electron has to bring for the parts at rest, with no barrier or resonance calculated, and a negative one means that the step gives out energy. Single points in PySCF, in a triple-zeta basis with diffuse functions (quadruple zeta for CCSD(T)), on ωB97X-D3(BJ) structures, with a shared spin–orbit shift and, unless the value is vertical, zero-point energy. A member may never have been made. Each ion has the lowest form that any start reached. Other isomers weren't searched for, and may lie lower. Thresholds of attachment aren't checked against measurements."], "members": [{"member": "e⁻ + SnH3(NiPr2) → SnH3 + NiPr2⁻ (X = H)", "ωB97M-V": 1.76, "PBE0-D3(BJ)": 1.72, "r²SCAN-D4": 1.53, "B2GP-PLYP-D3(BJ)": 1.83}, {"member": "e⁻ + SnMe3(NiPr2) → SnMe3 + NiPr2⁻ (X = Me)", "ωB97M-V": 1.95, "PBE0-D3(BJ)": 1.88, "r²SCAN-D4": 1.69, "B2GP-PLYP-D3(BJ)": 1.99}, {"member": "e⁻ + SnCl3(NiPr2) → SnCl3 + NiPr2⁻ (X = Cl)", "ωB97M-V": 1.81, "PBE0-D3(BJ)": 1.74, "r²SCAN-D4": 1.54, "B2GP-PLYP-D3(BJ)": 1.87}], "agreement": {"margin": 0.05, "all methods": {"on_each_member's_sign": {"agree": 3, "disagree": 0}, "on_each_pair's_order": {"agree": 2, "disagree": 0, "too_close_to_tell": 1}}, "PBE0-D3(BJ) against ωB97M-V": {"on_each_member's_sign": {"agree": 3, "disagree": 0}, "on_each_pair's_order": {"agree": 2, "disagree": 0, "too_close_to_tell": 1}, "mean_difference": -0.06, "mean_absolute_difference_as_percent_of_the_mean_size": 3.3, "mean_absolute_difference_in_changes_between_members_as_percent_of_their_mean_size": 15.8}, "r²SCAN-D4 against ωB97M-V": {"on_each_member's_sign": {"agree": 3, "disagree": 0}, "on_each_pair's_order": {"agree": 2, "disagree": 0, "too_close_to_tell": 1}, "mean_difference": -0.253, "mean_absolute_difference_as_percent_of_the_mean_size": 13.8, "mean_absolute_difference_in_changes_between_members_as_percent_of_their_mean_size": 21.1}, "B2GP-PLYP-D3(BJ) against ωB97M-V": {"on_each_member's_sign": {"agree": 3, "disagree": 0}, "on_each_pair's_order": {"agree": 2, "disagree": 0, "too_close_to_tell": 1}, "mean_difference": 0.0567, "mean_absolute_difference_as_percent_of_the_mean_size": 3.1, "mean_absolute_difference_in_changes_between_members_as_percent_of_their_mean_size": 15.8}}}, {"quantity": "the threshold at 0 K of dissociative ionisation, in eV", "methods_and_checks": ["A threshold is the least energy that an electron has to bring for the parts at rest, with no barrier or resonance calculated, and a negative one means that the step gives out energy. Single points in PySCF, in a triple-zeta basis with diffuse functions (quadruple zeta for CCSD(T)), on ωB97X-D3(BJ) structures, with a shared spin–orbit shift and, unless the value is vertical, zero-point energy. A member may never have been made. Each ion has the lowest form that any start reached. Other isomers weren't searched for, and may lie lower. The check that follows covers only the members that are marked as within it. On 16 measured thresholds of dissociative ionisation (of halomethanes, three hydrides and three carbonyls), ωB97M-V is off by a mean of 0.25 eV (2.1%), which passes the limit of 3% that was set beforehand, as do its trends."], "members": [{"member": "e⁻ + SnH3(NiPr2) → SnH3⁺ + NiPr2 + 2 e⁻ (X = H)", "ωB97M-V": 10.06, "PBE0-D3(BJ)": 9.99, "r²SCAN-D4": 9.93, "B2GP-PLYP-D3(BJ)": 10.13}, {"member": "e⁻ + SnMe3(NiPr2) → SnMe3⁺ + NiPr2 + 2 e⁻ (X = Me)", "ωB97M-V": 8.99, "PBE0-D3(BJ)": 8.81, "r²SCAN-D4": 8.74, "B2GP-PLYP-D3(BJ)": 9.01}, {"member": "e⁻ + SnCl3(NiPr2) → SnCl3⁺ + NiPr2 + 2 e⁻ (X = Cl)", "ωB97M-V": 11.22, "PBE0-D3(BJ)": 11.07, "r²SCAN-D4": 10.97, "B2GP-PLYP-D3(BJ)": 11.29}], "agreement": {"margin": 0.05, "all methods": {"on_each_member's_sign": {"agree": 3, "disagree": 0}, "on_each_pair's_order": {"agree": 3, "disagree": 0}}, "PBE0-D3(BJ) against ωB97M-V": {"on_each_member's_sign": {"agree": 3, "disagree": 0}, "on_each_pair's_order": {"agree": 3, "disagree": 0}, "mean_difference": -0.133, "mean_absolute_difference_as_percent_of_the_mean_size": 1.3, "mean_absolute_difference_in_changes_between_members_as_percent_of_their_mean_size": 4.9}, "r²SCAN-D4 against ωB97M-V": {"on_each_member's_sign": {"agree": 3, "disagree": 0}, "on_each_pair's_order": {"agree": 3, "disagree": 0}, "mean_difference": -0.21, "mean_absolute_difference_as_percent_of_the_mean_size": 2.1, "mean_absolute_difference_in_changes_between_members_as_percent_of_their_mean_size": 5.4}, "B2GP-PLYP-D3(BJ) against ωB97M-V": {"on_each_member's_sign": {"agree": 3, "disagree": 0}, "on_each_pair's_order": {"agree": 3, "disagree": 0}, "mean_difference": 0.0533, "mean_absolute_difference_as_percent_of_the_mean_size": 0.5, "mean_absolute_difference_in_changes_between_members_as_percent_of_their_mean_size": 2.2}}}, {"quantity": "the threshold at 0 K of dissociative attachment, with the electron on what remains, in eV", "methods_and_checks": ["A threshold is the least energy that an electron has to bring for the parts at rest, with no barrier or resonance calculated, and a negative one means that the step gives out energy. Single points in PySCF, in a triple-zeta basis with diffuse functions (quadruple zeta for CCSD(T)), on ωB97X-D3(BJ) structures, with a shared spin–orbit shift and, unless the value is vertical, zero-point energy. A member may never have been made. Each ion has the lowest form that any start reached. Other isomers weren't searched for, and may lie lower. Thresholds of attachment aren't checked against measurements."], "members": [{"member": "e⁻ + SnH3(NiPr2) → SnH3⁻ + NiPr2 (X = H)", "ωB97M-V": 0.64, "PBE0-D3(BJ)": 0.53, "r²SCAN-D4": 0.34, "B2GP-PLYP-D3(BJ)": 0.75}, {"member": "e⁻ + SnMe3(NiPr2) → SnMe3⁻ + NiPr2 (X = Me)", "ωB97M-V": 1.13, "PBE0-D3(BJ)": 1.04, "r²SCAN-D4": 0.83, "B2GP-PLYP-D3(BJ)": 1.16}, {"member": "e⁻ + SnCl3(NiPr2) → SnCl3⁻ + NiPr2 (X = Cl)", "ωB97M-V": -1.54, "PBE0-D3(BJ)": -1.61, "r²SCAN-D4": -1.78, "B2GP-PLYP-D3(BJ)": -1.52}], "agreement": {"margin": 0.05, "all methods": {"on_each_member's_sign": {"agree": 3, "disagree": 0}, "on_each_pair's_order": {"agree": 3, "disagree": 0}}, "PBE0-D3(BJ) against ωB97M-V": {"on_each_member's_sign": {"agree": 3, "disagree": 0}, "on_each_pair's_order": {"agree": 3, "disagree": 0}, "mean_difference": -0.09, "mean_absolute_difference_as_percent_of_the_mean_size": 8.2, "mean_absolute_difference_in_changes_between_members_as_percent_of_their_mean_size": 1.5}, "r²SCAN-D4 against ωB97M-V": {"on_each_member's_sign": {"agree": 3, "disagree": 0}, "on_each_pair's_order": {"agree": 3, "disagree": 0}, "mean_difference": -0.28, "mean_absolute_difference_as_percent_of_the_mean_size": 25.4, "mean_absolute_difference_in_changes_between_members_as_percent_of_their_mean_size": 2.2}, "B2GP-PLYP-D3(BJ) against ωB97M-V": {"on_each_member's_sign": {"agree": 3, "disagree": 0}, "on_each_pair's_order": {"agree": 3, "disagree": 0}, "mean_difference": 0.0533, "mean_absolute_difference_as_percent_of_the_mean_size": 4.8, "mean_absolute_difference_in_changes_between_members_as_percent_of_their_mean_size": 3.4}}}]}